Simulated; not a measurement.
{"formula": "Ca2Ni3O8", "space_group": "C2/m", "property": "Seebeck coefficient against doping and temperature", "of": {"carriers": "electrons"}, "method": {"name": "Boltzmann equation at a constant relaxation time, on HSE06's bands with spin–orbit coupling", "program": "The DFT code and BoltzTraP2 26.3.1", "known_error": "In our only tests with gaps over 1 eV in r²SCAN, on three oxides and TiCoSb, whose gaps reach 2.2 eV, it fell short of all 14 measured coefficients, typically by a third. Our tests had bands that were fitted to HSE06's levels at fewer k-points."}, "notes": ["Each mass is that of one parabolic band with as many electrons and the same conductivity or Seebeck coefficient.", "The values without an axis are for grains of all orientations side by side. In so low a symmetry the axes are the conductivity's principal ones, which are found anew at each doping and temperature.", "While one sign of carrier conducts, the coefficient depends on how the relaxation time changes with energy, and not on its length. The second set of values has scattering in proportion to the density of states, which in doped crystals missed measurements by more, nearly always falling short, and sometimes had the wrong sign.", "Doping only moves the Fermi level in the static crystal's bands, which is crude at 10²¹ per cm³. Phonon drag and polarons are left out, and whether the crystal can be so doped or so heated isn't calculated.", "The remaining notes are on the crystal's structure and ground state.", "In a compound of low-spin Fe, Co or Ni without moments, the gap in r²SCAN+U can be too wide as well as too narrow."], "caution": "Some of these results are doubtful; see the notes after them.", "values": {"net_doping_per_cm3": [1e+18, 1e+19, 1e+20, 1e+21], "seebeck_coefficient_microvolt_per_K": {"300 K": [-690, -492, -295, -112], "600 K": [-757, -559, -361, -166], "900 K": [-794, -595, -397, -200]}, "seebeck_coefficient_with_scattering_by_density_of_states_microvolt_per_K": {"300 K": [-660, -462, -266, -89], "600 K": [-730, -532, -334, -142], "900 K": [-765, -567, -369, -171]}, "seebeck_coefficient_by_axis_microvolt_per_K": {"best conducting": {"300 K": [-695, -497, -300, -117], "600 K": [-761, -563, -365, -168], "900 K": [-794, -596, -397, -199]}, "second": {"300 K": [-676, -478, -281, -94], "600 K": [-745, -546, -348, -157], "900 K": [-789, -591, -393, -200]}, "third": {"300 K": [-703, -504, -307, -114], "600 K": [-764, -565, -367, -170], "900 K": [-804, -606, -408, -212]}}, "conductivity_over_relaxation_time_1e18_per_ohm_m_s": {"300 K": [0.015, 0.15, 1.5, 14], "600 K": [0.013, 0.13, 1.3, 12], "900 K": [0.011, 0.11, 1.1, 10]}, "conductivity_over_relaxation_time_by_axis_1e18_per_ohm_m_s": {"best conducting": {"300 K": [0.031, 0.31, 3.1, 29], "600 K": [0.027, 0.27, 2.7, 26], "900 K": [0.023, 0.23, 2.3, 21]}, "second": {"300 K": [0.012, 0.12, 1.2, 9.8], "600 K": [0.0092, 0.092, 0.91, 8.0], "900 K": [0.0074, 0.073, 0.73, 6.6]}, "third": {"300 K": [0.0025, 0.025, 0.25, 2.5], "600 K": [0.0023, 0.023, 0.23, 2.2], "900 K": [0.002, 0.02, 0.2, 1.9]}}, "fermi_level_above_the_conduction_band_bottom_eV": {"300 K": [-0.15, -0.09, -0.03, 0.06], "600 K": [-0.35, -0.23, -0.11, 0.03], "900 K": [-0.57, -0.39, -0.21, -0.01]}, "conductivity_mass_in_electron_masses": {"300 K": [1.9, 1.9, 1.9, 2.0], "600 K": [2.2, 2.2, 2.2, 2.4], "900 K": [2.6, 2.6, 2.6, 2.8]}, "seebeck_mass_in_electron_masses": {"300 K": [4.6, 4.6, 4.5, 4.1], "600 K": [3.9, 3.9, 3.8, 3.5], "900 K": [3.4, 3.4, 3.4, 3.2]}, "highest_power_factor_over_relaxation_time_1e10_W_per_m_K2_s": {"300 K": 19, "600 K": 33, "900 K": 40}, "doping_at_that_power_factor_per_cm3": {"300 K": 5e+20, "600 K": 9e+20, "900 K": 1e+21}, "seebeck_coefficient_at_that_power_factor_microvolt_per_K": {"300 K": -163, "600 K": -179, "900 K": -200}, "gap_of_these_bands_eV": 2.47}, "structure": {"cell": {"a": 10.895, "b": 5.728, "c": 4.875, "beta": 109.3}, "sites": [["Ca", "4i", 0.2767, 0, 0.8336], ["Ni", "2a", 0, 0, 0], ["Ni", "4h", 0, 0.2528, 0.5], ["O", "4i", 0.0944, 0, 0.3994], ["O", "4i", 0.3989, 0, 0.5386], ["O", "8j", 0.0987, 0.2231, 0.8891]], "relaxed_in": "r²SCAN+U (U = 2.4 eV on Ni)", "starting_structure": "a calculated one from the Materials Project"}, "ground_state": {"method": "r²SCAN+U", "program": "dft", "energy_above_hull_meV_per_atom": 29, "magnetic_order": "none"}, "notes_on_the_results": {"notes": ["HSE06's levels were calculated at every k-point. A rough fit to them, from r²SCAN's bands, served only to choose the first of those k-points.", "The bands have a gap of 2.47 eV, against a gap of 1.04 eV in r²SCAN with spin–orbit coupling.", "Within 0.3 eV of their bottom, the conduction bands have minima at a point near k = (0.01, 0.46, −0.35) (2 valleys), at the zone-boundary point k = (0, 0, 0.5) (one valley, 0.17 eV higher), at a point near k = (0.49, 0.51, −0.24) (4 valleys, 0.29 eV higher) and at the zone-boundary point k = (0, 0, 0.5) (one valley, 0.29 eV higher). Here k is in the reciprocal axes of the conventional cell. Valleys with a barrier of under 15 meV between them count as one. Where two bands cross, the interpolation can make the crossing look like a valley.", "The sums count the calculated bands' states within 1.2 eV of the band edges, with BoltzTraP2's limit on the Fermi function's argument (fd._FD_XMAX) set to 60. For the second set, our script finds the mean squared velocity at each energy in bins of 0.005 meV, on up to eight randomly shifted k-meshes.", "BoltzTraP2 interpolated the bands from 310 k-points that symmetry leaves distinct, and misses further points near the edges by about 1 meV. As a check, the sums were repeated with those further points in the interpolation, with other random shifts. That changes the given tables of Seebeck coefficients and conductivities by 1% or less, with a coefficient's size taken as at least 86 μV/K and at most 500.", "The highest power factor is sought among the dopings of 10¹⁷ to 10²¹ per cm³ that give the coefficient the carriers' own sign, and leave the Fermi level within 0.5 eV of the gap. At 900 K it is still rising at one of those limits.", "The remaining notes are on the crystal's structure and ground state.", "Learned potentials relaxed some other structures of this formula and put them higher, and DFT didn't calculate them, so one may still be lower."]}, "run_times": {"this_property": ["r²SCAN single point, 2 runs (13 atoms): 7 s (72 k-points) and 12 s (300 k-points) on 4 vCPUs.", "r²SCAN single point with band energies, 3 runs (13 atoms, 72 k-points): from 18 s (bands at 48 k-points) to 39 s (bands at 116 k-points) on 4 vCPUs (Intel Xeon), summing to 76 s.", "r²SCAN+SOC single point with band energies, 5 runs (13 atoms, 72 k-points): from 6 s (bands at 12 k-points) to 25 s (bands at 115 k-points) on 16 vCPUs, summing to 89 s.", "Gaussian-process model of a hybrid's correction to the bands, 5 runs: 2 to 3 s each on 4 vCPUs (AMD EPYC), summing to 12 s.", "HSE06+SOC single point with band energies, 4 runs (13 atoms, 30 k-points, light settings): from 33 s to 62 s (both of those: bands at 12 k-points) on 16 vCPUs (AMD EPYC), summing to 3.2 min.", "HSE06+SOC single point with band energies, 4 runs (13 atoms, 30 k-points, light settings): from 1.7 min (bands at 18 k-points) to 15 min (bands at 116 k-points) on 16 vCPUs (Intel Xeon), summing to 40 min.", "BoltzTraP2, band interpolation and Boltzmann transport, 2 runs (13 atoms, 13 bands): 21 s (310 irreducible k-points) and 24 s (350 irreducible k-points) on 4 vCPUs (AMD EPYC).", "BoltzTraP2, band interpolation and search for valleys (13 atoms, 13 bands, 310 irreducible k-points): 4 s on 4 vCPUs (AMD EPYC).", "Together these used 12 vCPU-hours."]}}